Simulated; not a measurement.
{"step": "CH2NH* → CH2N* + H*", "face": "C54-TiSi₂(111)", "about": "Part of a network of reactions for the thermal atomic layer deposition of TiSi2 on itself. The slab was cut from the crystal at rev-vdW-DF2's lattice (a = 4.805, b = 8.267, c = 8.541 Å), and is 6.9 Å thick, with its lowest 42% of atoms held and Si outermost. In rev-vdW-DF2 it had the lowest surface energy of 26 endings of 9 low-index faces that aren't polar, each in its smallest cell, at chemical potentials midway between those of the film's equilibria with its two neighbouring solids. In rev-vdW-DF2's tests of this slab with Cl, CO and an adatom, a finer k-mesh than the energies' moved an energy of adsorption by up to 0.01 eV (1.1%), a wider cell (where the site was the same) by 0.006 eV (0.5%), and more held layers by 0.04 eV (3.5%), where the percentages are of those energies' mean size. The film is taken to be this form of the crystal, though it may grow in another, or be amorphous.", "method": "Plane-wave PAW DFT in our DFT code. rev-vdW-DF2 made the structures and vibrations, from starts that learned potentials proposed, and r²SCAN+rVV10, optB88-vdW and RPBE are single points on those structures. optB88-vdW is close kin to rev-vdW-DF2, so their agreement shows little, and RPBE has no dispersion, so it binds large fragments too weakly. A star marks what is adsorbed. Each fragment is alone in its cell on a clean face, where a film that grows is crowded and rough. Energies are electronic, with no zero-point energy unless they say so. The slab is Ti24Si48, with its lowest 30 atoms held, in a cell of 1.36 nm² by 22.5 Å, with a dipole correction. Its k-mesh is 2×2 shifted for structures and 3×3 for energies, which are extrapolated from a Gaussian smearing of 0.2 eV. Each energy had a search for lower electronic states. rev-vdW-DF2's also tested for a magnet, and the other methods have spin only where it found one. Wavenumbers are with the slab held still, so by the reduced mass the stretch of a bond to one of its atoms is too low, by up to about half where that atom is much the lighter. Reactants and products are each at their lowest found, and apart, from runs that aren't among those timed here. Free molecules and solids were relaxed in rev-vdW-DF2 too, in cells and meshes of their own, and each method has one cutoff for them and the slab. Atoms count as bonded within 1.22 times the sum of their covalent radii plus 0.1 Å, and hollows of different stacking aren't told apart.", "search": "The learned potential PET-MAD began 18 scans and 40 guesses with the bonds half made, and refined the lowest, which it also tried at 24 other places. Another learned potential climbed from 32 copies of the lowest tops. DFT tried 2 of the lowest paths, and a lower one may exist. Moves between sites and conformers are taken to be faster than the step. One calculator jumped between all these structures, which is the likely cause of any warning on its trajectory's energy.", "known_errors": ["Against 15 barriers of small molecules on Ru, Rh, Ir and NiAl, derived from measurements (three are those of functionals that match molecular beams, one of them RPBE), the mean absolute error was 0.41 eV (46% of the mean size) in rev-vdW-DF2, 0.50 (55%) in r²SCAN+rVV10, 0.35 (39%) in optB88-vdW and 0.16 (18%) in RPBE. On average rev-vdW-DF2 put the 7 from the gas 0.56 eV (77%) too low, the 5 splittings on the surface 0.29 eV (31%) too low and the 3 recombinations 0.28 eV (22%) too high. In rev-vdW-DF2, 29 differences between them of over 0.2 eV (0.87 on average) were 58% off, and 86% had the right sign. So rev-vdW-DF2 missed our pass mark (0.2 eV and 25%, with differences under 50% off and 85% right in sign). RPBE met it. Trends between faces are barely tested. No measured case had a halogen, a precursor or a large ligand, or was on Mo or a silicide.", "A random 162 steps were searched again on PET-MAD alone, about three times as hard and from another seed. In rev-vdW-DF2 its top was over 0.1 eV lower (about 14% of a typical barrier) in 24, and that much higher in 11. Only 10 of the lower ones were converged saddles that lead to the products, and those were at most 0.5 eV lower.", "As a test of the program alone, VASP made r²SCAN+rVV10 single points on the same structures for 1099 steps of smaller fragments without spin. Its barriers differed from our DFT code's by a mean 0.004 eV (0.6% of their mean size), and by at most 0.03."], "outcome": "The top is a saddle that was converged on DFT's forces, with a negative curvature along its mode. DFT relaxations from its two sides gave the structures before and after it. Those could stop at 0.05 eV/Å, so either may be a shelf and no true minimum.", "top_above_the_reactants_eV": {"rev-vdW-DF2": 1.27, "r²SCAN+rVV10": 1.39, "optB88-vdW": 1.3, "RPBE": 1.32, "range": "0.12 eV, 9% of their mean size (0.12 eV without RPBE)"}, "top_above_the_free_molecule_eV": {"rev-vdW-DF2": -0.5, "r²SCAN+rVV10": -0.56, "optB88-vdW": -0.41, "RPBE": 0.34, "range": "0.90 eV, 199% of their mean size (0.15 eV without RPBE)", "signs": "differ, but only by RPBE's"}, "reaction_energy_eV": {"rev-vdW-DF2": 0.25, "r²SCAN+rVV10": 0.4, "optB88-vdW": 0.24, "RPBE": 0.39, "range": "0.16 eV, 50% of their mean size (0.16 eV without RPBE)", "signs": "agree"}, "rates": {"about": "By transition-state theory, at kT/h over the highest in free energy of the top and the two sides, with no tunnelling, diffusion or count of equivalent paths. Where two fragments meet, a constant is per site, and is to be multiplied by both coverages. The adsorbate's atoms vibrate harmonically on a rigid slab, with imaginary modes and those under 50 cm⁻¹ raised to that, which understates the entropy of what is loosely bound.", "°C": [200, 300, 400], "forward": {"rev-vdW-DF2_zero_point_change_to_the_top_eV": -0.2, "rev-vdW-DF2_prefactor_over_the_top_at_300_°C_per_s": "1.1e+13", "log10_rate_constant_per_s": {"rev-vdW-DF2": [1.6, 3.6, 5.1], "r²SCAN+rVV10": [0.4, 2.6, 4.2], "optB88-vdW": [1.2, 3.4, 4.9], "RPBE": [1.1, 3.2, 4.7], "range": [1.2, 1.0, 0.9], "range_without_RPBE": [1.2, 1.0, 0.9]}}, "backward": {"rev-vdW-DF2_zero_point_change_to_the_top_eV": -0.08, "rev-vdW-DF2_prefactor_over_the_top_at_300_°C_per_s": "1.1e+13", "log10_rate_constant_per_s": {"rev-vdW-DF2": [2.9, 4.7, 6.0], "r²SCAN+rVV10": [3.3, 5.0, 6.3], "optB88-vdW": [2.4, 4.3, 5.7], "RPBE": [3.9, 5.6, 6.7], "range": [1.5, 1.3, 1.0], "range_without_RPBE": [0.9, 0.7, 0.6]}}, "from_the_gas": {"about": "Of an ideal gas that is trapped at every collision, and then either leaves or takes this step, on 15 sites a nm².", "collisions_per_site_and_s_at_10_Pa": [15000.0, 14000.0, 13000.0], "log10_chance_per_collision": {"rev-vdW-DF2": [0.0, -0.1, -0.3], "r²SCAN+rVV10": [0.0, 0.0, -0.1], "optB88-vdW": [-0.1, -0.3, -0.7], "RPBE": [-7.1, -6.6, -6.2], "range": [7.1, 6.6, 6.1], "range_without_RPBE": [0.1, 0.3, 0.6]}}}, "in_rev-vdW-DF2": {"apart": {"CH2NH*": "C to 1 Si and 1 Ti; N to 1 Si and 1 Ti", "CH2N*": "C to 1 Ti; N to 2 Si and 1 Ti", "H*": "H to 1 Si and 1 Ti"}, "along_the_path": {"before": {"eV_against_the_top_on_the_structures_mesh": -1.27, "parting_N4–H5_Å": 1.02, "bonded": "C to 1 Si and 1 Ti; N to 1 Si and 1 Ti"}, "top": {"eV_against_the_top_on_the_structures_mesh": 0.0, "parting_N4–H5_Å": 1.57, "bonded": "C to 1 Si and 1 Ti; N to 1 Si and 1 Ti; H to 1 Si and 1 Ti"}, "after": {"eV_against_the_top_on_the_structures_mesh": -0.61, "parting_N4–H5_Å": 2.42, "bonded": "C to 1 Si and 1 Ti; N to 1 Si and 1 Ti; H to 1 Si and 2 Ti"}}, "at_the_top": {"bonds_to_the_slab_Å": {"C1–Si(s)": [2.28], "C1–Ti(s)": [2.35], "N4–Si(s)": [1.75], "N4–Ti(s)": [2.17], "H5–Si(s)": [1.82], "H5–Ti(s)": [1.89]}, "own_bonds_Å": {"C1–H2": 1.1, "C1–H3": 1.1, "C1–N4": 1.41}, "bader_charge_e": -1.51, "bader_charges_e": {"C1": 0.01, "H2": 0.04, "H3": 0.04, "N4": -1.47, "H5": -0.13}, "work_function_eV": {"clean": 4.68, "with_it": 4.56}, "d_band_centre_of_the_bonded_atoms_when_clean_eV": 1.13, "largest_move_of_a_slab_atom_Å": 0.35, "wavenumbers_cm-1": "1099i 160 272 332 453 555 619 678 951 1109 1128 1255 1394 2907 3007", "structure_Å": "C1 0.00 0.00 1.19; H2 0.29 -0.99 1.59; H3 0.45 0.81 1.78; N4 -1.39 0.14 0.97; H5 -1.80 1.52 0.36; Ti(s) -0.61 0.83 -0.93; Si(s) 1.27 -0.69 -0.57; Si(s) -2.21 -1.13 0.10; Si(s) -1.78 3.11 -0.53"}}, "notes": ["No barrier was sought between the gas and its adsorbed state."], "run_times": ["a search for a fragment's poses with the learned potential PET-MAD (77 atoms): 188 s on 16 vCPUs (AMD EPYC).", "a search for a step's saddles with the learned potential PET-MAD (77 atoms): 594 s on 16 vCPUs (AMD EPYC).", "rev-vdW-DF2 search for a saddle and its ends in our DFT code, with the learned potential PET-MAD choosing the steps (77 atoms): 477 s on 16 vCPUs (AMD EPYC).", "rev-vdW-DF2 relaxation of a slab in our DFT code (72 atoms): 25 s on 16 vCPUs (AMD EPYC).", "rev-vdW-DF2 single point on a slab in our DFT code, with a search for lower electronic states, 3 runs (72 to 77 atoms): 15 to 235 s each on 16 vCPUs (AMD EPYC).", "r²SCAN+rVV10 single point on a slab in our DFT code, with a search for lower electronic states, 2 runs (72 to 77 atoms): 68 to 144 s each on 16 vCPUs (AMD EPYC).", "optB88-vdW single point on a slab in our DFT code, with a search for lower electronic states, 2 runs (72 to 77 atoms): 23 to 41 s each on 16 vCPUs (AMD EPYC).", "RPBE single point on a slab in our DFT code, with a search for lower electronic states, 2 runs (72 to 77 atoms): 22 to 31 s each on 16 vCPUs (AMD EPYC).", "searches for saddles and their ends with a learned potential, and not DFT (77 atoms): 7 s on one shared H100.", "rev-vdW-DF2 force constants of an adsorbate by finite differences in our DFT code (77 atoms): 310 s on 16 vCPUs (AMD EPYC)."]}